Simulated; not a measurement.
{"formula": "K2SrZn2O4", "space_group": "C2/m", "property": "orbital make-up of the electronic states", "method": {"name": "r²SCAN, with Löwdin's projections of the states", "program": "our DFT code", "known_error": "In our tests on 61 crystals, our DFT code and VASP agreed within 0.05 eV on a centre and 1 point on a share nine times in ten, but another choice of orbitals often changes a share by 10 to 60% of itself, and typically moves a centre by 0.1 eV, or by 0.3 for an early metal's d and 0.7 for a metal's p."}, "notes": ["Our DFT code projects the states on free atoms' orbitals, made orthogonal by Löwdin's method, and our own script averages over energy, so counts and shares are approximate.", "A shell's centre is the mean energy of the middle 80% of its filled states, over all its element's atoms, and its marks are the means around their 10% and 90% points. Its count includes its share of the bonds, so a formally empty shell has one too.", "What a shell has below the lowest energy that is counted, as in the 2s bands of N, O and F, is left out, so its count can be short.", "In our tests against measurement (in arXiv:1505.05245 and arXiv:2007.11150), r²SCAN put the d states of Zn and Cd 1.6 to 3.2 eV too high.", "Energies are from the valence-band top, and states are counted down to −12 eV, or −17 for K 3p and Zn 3d. A shell may have gaps between its marks, so its centre is a mean and needn't be a level. Weight in a distant band can pull a mark far out, and the centre too.", "The shares of the highest filled and the lowest empty state are means over any states that are degenerate with them. Those within 0.3 eV can differ, since a flatter band nearby can outweigh that state.", "The empty d shell of Sr is projected on for the shares, and not for the counts.", "The d shell of Sr is wide enough to take in part of the neighbours' states, so its weight in the filled states can be too high.", "The remaining notes are on the crystal's structure and ground state.", "The gap of an oxide of Zn, Cd, In or tetravalent Sn in r²SCAN is often half the real one."], "caution": "Some of these results are doubtful; see the notes after them.", "structure": {"cell": {"a": 12.295, "b": 3.605, "c": 9.029, "beta": 130.73}, "sites": [["K", "4i", 0.1657, 0, 0.7724], ["Sr", "2a", 0, 0, 0], ["Zn", "4i", 0.3604, 0, 0.6315], ["O", "4i", 0.2298, 0, 0.3507], ["O", "4i", 0.4461, 0, 0.1374]], "relaxed_in": "r²SCAN", "starting_structure": "a calculated one from the Alexandria database"}, "values": {"filled_shells": {"K 3p": {"electrons_per_atom": 6.0, "centre_eV": -12.56, "lower_mark_eV": -12.8, "upper_mark_eV": -12.4}, "Zn 3d": {"electrons_per_atom": 9.9, "centre_eV": -4.89, "lower_mark_eV": -5.3, "upper_mark_eV": -3.1}, "O 2p": {"electrons_per_atom": 5.3, "centre_eV": -1.4, "lower_mark_eV": -4.1, "upper_mark_eV": -0.2}}, "shares_within_0.3_eV_of_the_valence_band_top_percent": {"O 2p": 86, "Zn 3d": 9, "Sr 4d": 1, "the rest": 4}, "shares_within_0.3_eV_of_the_conduction_band_bottom_percent": {"O 2p": 11, "Zn 3d": 2, "Sr 4d": 2, "the rest": 85}, "shares_of_the_highest_filled_state_percent": {"O 2p": 93, "Zn 3d": 5, "the rest": 2}, "shares_of_the_lowest_empty_state_percent": {"O 2p": 8, "Zn 3d": 2, "Sr 4d": 2, "the rest": 88}}, "ground_state": {"method": "r²SCAN", "program": "our DFT code", "energy_above_hull_meV_per_atom": 9, "magnetic_order": "none"}, "notes_on_the_results": {"notes": ["The highest energy at which K 3p holds most of the states is −12.34 eV, and the next band begins 6.90 eV above that.", "The rest of the states lies in shells that aren't named, such as most elements' outer s, or in no orbital, as between the atoms. At the conduction-band bottom it is so large that the named shells are a poor description. Most metals' empty p shells aren't projected on, so their neighbours' counts and shares take in part of that weight."]}, "run_times": {"this_property": ["Our DFT code, r²SCAN single point with density of states, 2 runs (9 atoms, 8×8×8 k-mesh, 17×17×17 k-mesh for the density of states): 63 to 80 s each on 16 vCPUs (Intel Xeon).", "Of these, the runs added for the analysis of the shells (methods run: r²SCAN) used 21 vCPU-minutes.", "Of these, the runs added for the analysis of the band edges (methods run: r²SCAN) used 17 vCPU-minutes.", "A calculation may also rest on runs that weren't added for it."]}}